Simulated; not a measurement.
{"formula": "Sc2O3", "space_group": "Ia-3", "property": "the elastic constants, and the bulk, shear and Young's moduli, in a hybrid", "method": {"name": "small strains in a hybrid, starting from the crystal as relaxed in B3LYP", "program": "dft", "run_in": "B3LYP", "as_run": ["The DFT code strained the relaxed crystal in B3LYP. Its stresses are corrected for a coarse k-mesh by runs of r²SCAN."], "in_general": "The crystal is strained slightly along each independent direction, in the hybrid that relaxed it and its own magnetic order. Each cell's atoms are relaxed on a coarse k-mesh, and r²SCAN's change of stress on a fine one corrects for that, except in a magnetic or correlated insulator, or where a strain nearly closes r²SCAN's gap. The moduli are Hill's means at 0 K. The DFT code relaxes the crystal and each strained cell's atoms, and gives the stresses. Our own scripts combine them and fit the constants."}, "notes": ["The DFT code strained the relaxed crystal in B3LYP. Its stresses are corrected for a coarse k-mesh by runs of r²SCAN."], "values": {"bulk_modulus_in_GPa": 176, "shear_modulus_in_GPa": 87, "Young's_modulus_in_GPa": 225}, "structure": {"cell": {"a": 9.895}, "sites": [["Sc", "8a", 0, 0, 0], ["Sc", "24d", 0.2854, 0, 0.25], ["O", "48e", 0.0957, 0.1413, 0.6313]], "relaxed_in": "B3LYP", "starting_structure": "a measured one from the Crystallography Open Database"}, "notes_on_the_results": {"notes": ["Elastic constants in GPa (atoms relaxed under strains of about 1%): C₁₁ = 284, C₁₂ = 122, C₄₄ = 91.9.", "A polycrystal, by Hill's mean: bulk modulus 176 GPa, shear modulus 87.4 GPa, Young's modulus 225 GPa, Poisson's ratio 0.29.", "Held at the hybrid's lattice and not its own, and with its atoms relaxed, r²SCAN gives a bulk modulus of 169 GPa and a shear modulus of 85.3 GPa."]}, "run_times": {"this_calculation": ["r²SCAN relaxation in a fixed cell for the elastic constants, 3 runs (40 atoms, 4×4×4 k-mesh): from 31 s to 92 s (both of those: 4 steps) on 16 vCPUs, summing to 3.0 min.", "B3LYP relaxation in a fixed cell for the elastic constants, 2 runs (40 atoms, 2×2×2 k-mesh, 4 steps): 4.3 to 4.8 min each on 16 vCPUs.", "r²SCAN single point for the elastic constants, 2 runs (40 atoms, 2×2×2 k-mesh): 10 s each on 4 vCPUs (AMD EPYC).", "r²SCAN single point for the elastic constants, 2 runs (40 atoms, 4×4×4 k-mesh): 10 to 11 s each on 16 vCPUs (AMD EPYC).", "Together these used 3.4 vCPU-hours."]}}